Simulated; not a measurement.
{"formula": "K2PbCl4", "space_group": "Pbam", "property": "refractive index and optical absorption", "method": {"name": "r²SCAN+rVV10 by independent particles, moved to HSE06's gap, without excitons, local fields, phonons or spin–orbit coupling", "program": "dft", "known_error": "In our tests on 54 crystals with direct gaps over 1.2 eV, it missed the refractive index measured below the gap by 3% on average, while Abbe numbers were about a quarter too high, and absorption near the edge was often only half the measured."}, "notes": ["If p, d or f levels of Pb form a band edge, spin–orbit coupling mixes them, which can brighten a weak or forbidden transition, though not one that parity forbids, and can shrink the spread between polarisations.", "The onsets share the error of HSE06's gap. In our tests on ten halides of Tl or Pb, HSE06 without spin–orbit coupling missed the measured gap by 0.3 eV on average, either way.", "If this is a halide perovskite, its gap with the coupling is far too narrow: in our tests by 0.5 eV with germanium, and in static cubic cells by 1.1 to 2.1 with tin and 1.5 with lead.", "Coordinates of k are in the reciprocal axes of the conventional cell.", "The remaining notes are on the crystal's structure and ground state.", "Without spin–orbit coupling, the gap in r²SCAN+rVV10 of a halide of Tl or Pb is typically about 10% too narrow.", "With spin–orbit coupling a gap in r²SCAN+rVV10 is usually too narrow, so it needn't be nearer the real one than the gap without."], "caution": "Some of these results are doubtful; see the notes after them.", "values": {"refractive_index_at_long_wavelengths": 1.76, "electronic_permittivity": 3.11, "refractive_index_at_589_nm": 1.8, "refractive_index_at_589_nm_by_polarisation": {"along a": 1.79, "along b": 1.81, "along c": 1.82}, "birefringence_at_long_wavelengths": 0.03, "birefringence_at_589_nm": 0.034, "abbe_number": 27, "onset_of_direct_absorption_at_1_per_μm_eV": 4.72, "onset_above_band_gap_eV": 0.46, "onset_of_direct_absorption_at_10_per_μm_eV": 5.53, "direct_absorption_at_589_nm_per_μm": 0, "efficiency_of_an_ideal_solar_cell_0.5_μm_thick_by_direct_absorption_percent": 0.0}, "structure": {"cell": {"a": 7.739, "b": 12.482, "c": 4.423}, "sites": [["K", "4g", 0.0838, 0.3157, 0], ["Pb", "2b", 0, 0, 0.5], ["Cl", "4g", 0.2361, 0.0486, 0], ["Cl", "4h", 0.14, 0.7892, 0.5]], "relaxed_in": "r²SCAN+rVV10", "starting_structure": "a calculated one from the Alexandria database"}, "ground_state": {"method": "r²SCAN+rVV10", "program": "dft", "energy_above_hull_meV_per_atom": 14, "magnetic_order": "none"}, "notes_on_the_results": {"notes": ["Every transition is moved up by 0.64 eV, which makes the least direct gap 4.72 eV, as in HSE06. The band gap in HSE06 is 4.25 eV, and without phonons nothing is absorbed between the two.", "The transition across r²SCAN+rVV10's least direct gap, at the zone-boundary point k = (0.5, 0.5, 0), is weak: its Kane energy 2|p|²/m is 0.97 eV, as a mean over polarisations (1.6 along a, 1.3 along b and 0.00 along c). Several states lie at each end, and the Kane energy is summed over those at one end. The first transition at that point whose mean Kane energy is 1 eV or more lies 0.97 eV higher.", "Some polarisation reaches 1 per μm at 4.72 eV, and at 5.45 eV all of them do, a spread of 0.73 eV. By axis, it is first reached at 4.72 eV along a, 4.72 eV along b and 5.45 eV along c.", "Up to 12 eV, the mean ε₂, smoothed by 0.1 eV, has peaks of 0.51 at 4.9 eV, 5.0 at 6.3 eV, 5.3 at 7.3 eV and 3.5 at 11.2 eV.", "Spin–orbit coupling, which is left out, narrows the least direct gap by 0.57 eV, and may move the onsets by as much."]}, "run_times": {"this_property": ["HSE06 single point with band energies (14 atoms, 18 k-points, bands at 6 k-points): 14 s on 16 vCPUs (AMD EPYC).", "r²SCAN+rVV10 single point with independent-particle optics (14 atoms, 48 k-points, 24-point k-mesh for the optics, 135 bands, k·p interpolation between the k-points): 47 s on 4 vCPUs (Intel Xeon).", "r²SCAN+rVV10 single point with independent-particle optics (14 atoms, 48 k-points, 1 k-point for the optics, 36 empty bands): 35 s on 4 vCPUs (Intel Xeon).", "Together these used 9.2 vCPU-minutes."]}}